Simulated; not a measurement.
{"formula": "LiUBr2Cl4", "space_group": "C2", "property": "orbital make-up of the electronic states", "method": {"name": "r²SCAN+rVV10, with Löwdin's projections of the states", "program": "our DFT code", "known_error": "In our tests on 61 crystals, our DFT code and VASP agreed within 0.05 eV on a centre and 1 point on a share nine times in ten, but another choice of orbitals often changes a share by 10 to 60% of itself, and typically moves a centre by 0.1 eV, or by 0.3 for an early metal's d and 0.7 for a metal's p."}, "notes": ["Our DFT code projects the states on free atoms' orbitals, made orthogonal by Löwdin's method, and our own script averages over energy, so counts and shares are approximate.", "A shell's centre is the mean energy of the middle 80% of its filled states, over all its element's atoms, and its marks are the means around their 10% and 90% points. Its count includes its share of the bonds, so a formally empty shell has one too.", "Energies are from the valence-band top, and states are counted down to −12 eV, or −17 for U 6d, Br 4p and Cl 3p. A shell may have gaps between its marks, so its centre is a mean and needn't be a level. Weight in a distant band can pull a mark far out, and the centre too.", "In reality the 5f states of U are much changed by spin–orbit coupling and by correlation, which are left out, so their figures are only a rough guide.", "The shares of the highest filled and the lowest empty state are means over any states that are degenerate with them. Those within 0.3 eV can differ, since a flatter band nearby can outweigh that state.", "The rest of the states lies in shells that aren't named, such as most elements' outer s, or in no orbital, as between the atoms. Most metals' empty p shells aren't projected on, so their neighbours' counts and shares take in part of that weight.", "The d shell of U is wide enough to take in part of the neighbours' states, so its weight in the filled states can be too high.", "These states are calculated without spin–orbit coupling, which would split Br 4p.", "The remaining notes are on the crystal's structure and ground state.", "A partly filled 5f shell has several states in r²SCAN, and a calculation can end in one that is up to 0.1 eV per atom above the lowest, with another gap and another ranking of the magnetic orders.", "The ground state's moments on uranium are the spins alone, without the orbital moments that spin–orbit coupling brings. The real moments on uranium, and their order, may be quite different, or they may vanish.", "r²SCAN puts the filled 5f levels of uranium too high and the empty ones too low, so the real gap may be much wider than r²SCAN's, as it was by 1.5 to 2 eV in our tests of three dioxides.", "With spin–orbit coupling a gap in r²SCAN+rVV10 is usually too narrow, so it needn't be nearer the real one than the gap without.", "r²SCAN+rVV10 can choose the wrong magnetic order, or give one to a crystal that really has none."], "caution": "The crystal's structure or ground state is in some doubt; see the notes after the results.", "values": {"filled_shells": {"U 6d": {"electrons_per_atom": 2.5, "centre_eV": null, "lower_mark_eV": null, "upper_mark_eV": -2.0}, "U 5f": {"electrons_per_atom": 2.7, "centre_eV": -1.1, "lower_mark_eV": -2.4, "upper_mark_eV": 0.0}, "Br 4p": {"electrons_per_atom": 5.2, "centre_eV": -1.6, "lower_mark_eV": -3.1, "upper_mark_eV": -0.7}, "Cl 3p": {"electrons_per_atom": 5.3, "centre_eV": -2.32, "lower_mark_eV": -3.5, "upper_mark_eV": -1.2}}, "shares_within_0.3_eV_of_the_valence_band_top_percent": {"U 5f": 99}, "shares_within_0.3_eV_of_the_conduction_band_bottom_percent": {"U 5f": 83, "Cl 3p": 9, "Br 4p": 6, "the rest": 2}, "shares_of_the_highest_filled_state_percent": {"U 5f": 98, "Br 4p": 1}, "shares_of_the_lowest_empty_state_percent": {"U 5f": 76, "Cl 3p": 11, "Br 4p": 10, "the rest": 3}}, "structure": {"cell": {"a": 6.539, "b": 11.123, "c": 6.533, "beta": 111.3}, "sites": [["Li", "2a", 0, 0, 0], ["U", "2b", 0, 0.1687, 0.5], ["Br", "4c", 0.2499, 0.9951, 0.7589], ["Cl", "4c", 0.2475, 0.3246, 0.7474], ["Cl", "4c", 0.2321, 0.1579, 0.2627]], "relaxed_in": "r²SCAN+rVV10", "starting_structure": "a calculated one, made by putting other elements into a structure from the Materials Project or the Crystallography Open Database and relaxing it with the learned potential PET-OMat"}, "ground_state": {"method": "r²SCAN+rVV10", "program": "our DFT code", "energy_above_hull_meV_per_atom": 12, "magnetic_order": "antiferromagnetic"}, "notes_on_the_results": {"notes": ["Part of U 6d lies far down, among the s bands, which pull its lower mark down to −14.5 eV, and can pull its centre too, which comes out at −5.10 eV, so neither is given as a value.", "The remaining notes are on the crystal's structure and ground state.", "The crystal's relaxation moved far from the starting structure.", "The crystal's strongest bonds, judged by their lengths, formed chains before its relaxation, and now form a three-dimensional network."]}, "run_times": {"this_property": ["Our DFT code, r²SCAN+rVV10 single point with density of states (16 atoms, 75 k-points, 500-point k-mesh for the density of states, spin-polarised): 4.2 min on 16 vCPUs (Intel Xeon)."]}}